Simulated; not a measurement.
{"subject": "A step of wet etching: the Si–O bond of Si(OH)₃–OSi(OH)F₂, attacked in water by HF, with 3 further water molecules", "context": "The cluster is a free molecule that stands for one site of SiO₂, with no lattice to hold it. The etchant is met in dilute HF. Clusters and etchants are crossed systematically, so this needn't be a workable etch, and one step's rate isn't a film's etch rate.", "cluster_smiles": "O[Si](F)(F)[O:2][Si:1](O)(O)O", "etchant_smiles": "[FH:3]", "numbered_atoms": "1 is the centre, 2 leaves it, and 3 or an atom like it attacks. Protons on N, O, S and halogens are free to move, so the names are of the starting forms.", "total_charge": 0, "method": {"search": "A learned potential (OrbMol-v2), with a correction for the solvent that we fitted to DFT, searched at random for the complexes, intermediates and saddles, with protons passing directly or by way of the other molecules. It kept only paths on which the named etchant breaks the named bond, though a water may bind the centre too, and which leave the cluster's other bonds whole. So an attack by another of the molecules, on another bond or on a capping group may be faster. Most of that search ran on a quicker network that we taught to copy the potential, which then refined the lowest. All structures are closed shells, so no path by way of radicals, or of the solid's own electrons and holes, was searched.", "structures_and_vibrations": "B3LYP-D4 in PySCF, in a C-PCM continuum of water with SMD's radii (but at least 2 Å for metals), then converged the lowest candidates, followed each saddle downhill to both its ends by relaxations in short steps, and gave the vibrations, by differences of its forces. Its basis is def2-SVP on H to F, and def2-TZVP on heavier atoms without the main groups' f functions, with diffuse functions on N, chalcogens and halogens. Every structure, vibration and energy here is from DFT or beyond. ", "energies": "Final energies are single points by PySCF, in the def2-TZVPD basis with density fitting, in SMD's continuum of water at 25 °C, with SMD18's radii for Br and I and at least 2 Å for each metal. Elements past Kr have def2's scalar-relativistic core potentials, and there is no other relativity, no spin–orbit coupling and no counterpoise correction. The second continuum is C-PCM, with 1.2 times the van der Waals radii (1.32 Å for H, and at least 2.4 Å for metals) and no surface tensions. The values in a vacuum are on the same structures. There most ions with two or more negative charges don't bind their last electrons, which only the basis holds in. CCSD(T) is a composite estimate of its basis limit in a vacuum, with ωB97M-V's solvation energy added: Hartree–Fock in quadruple zeta, MP2's correlation extrapolated from triple and quadruple zeta (both by PySCF), and Psi4's DLPNO-CCSD(T) less its local MP2 in triple zeta, with its normal cut-offs, but for a tight one on pairs and looser ones on triples. The bases are jun-cc-pV(n+d)Z for H, B to F and Al to Cl, cc-pwCVnZ for the d block, and aug-cc-pwCVnZ less its highest diffuse shell for the heavier p block, with core potentials from Cu on. The d block's outer cores and the heavier p block's d shells are correlated, and other cores are frozen. On 14 small reactions of ours, the local approximation was 0.014 eV (0.6% of their mean size) from canonical CCSD(T) on average, and at most 0.04 eV (3%), and bound every complex a little too weakly.", "charges_and_bond_orders": "Charges, Wiberg's bond orders (both in intrinsic atomic orbitals) and frontier levels are ωB97M-V's in SMD. Atoms are numbered by their lines in that point's own structure, and angles are in degrees.", "free_energies": "A free energy adds to each method's energy the zero-point and thermal terms of a rigid rotor and harmonic oscillator, with Grimme's free-rotor entropy for soft modes, at 1 mol/L. Each state is the lowest arrangement that was found for it, with no symmetry number or entropy of conformers, so values are for one bond. Changes of conformer and of hydrogen bonds, the moves of protons away from an intermediate's centre or within the reactants' and products' complexes, and a metal's uptake of water are all taken to be fast.", "barriers_and_rates": "The barrier is the largest rise in free energy along the path, from the separate reactants, their complex, or any intermediate that is reached before that rise's top. B3LYP-D4, with estimated thermal terms, judges which minima off the path are so reached. But where such a minimum seemed deep enough to raise the barrier, and its way in lay within about 30 kJ/mol of that top, ωB97M-V at 25 °C settles it for all methods. Every method's barrier is along the path that is lowest by ωB97M-V, which needn't be its own lowest. Rates are Eyring's, with no tunnelling or recrossing. The continuum is that of pure water at 25 °C at every temperature, which is a rough stand-in for a hot or concentrated bath, and its own entropy is counted in the energy. Bringing molecules together costs a gas's entropy here, so a barrier from the separate reactants probably grows too fast with temperature, by roughly 15 kJ/mol in 100 K, and these rates give no reliable activation energy."}, "known_errors": "These calculations missed their check against measurements, in every method. On 31 measured rates of molecules in water, ωB97M-V's barriers are 13 kJ/mol (17%) off on average, which is over a hundredfold in rate. It orders 49 of 53 clearly different pairs of molecules' rates rightly, but its differences are about as far off as the measured ones are large. Against 19 etch rates of Si, Ge and their compounds, each taken as one site's barrier, it's 27 kJ/mol (30%) off, and orders only 16 of 21 clear pairs rightly, so it doesn't predict selectivities. Its 22 activation energies are 30 kJ/mol (51%) too low on average. No molecule tested an oxidation, fluoride's attack on Si, or any bond of Si or Ge but Si–O, and nothing tested HfO₂, ZrO₂, a low-k film or any III–V compound but AlN. For Si–O bonds, ωB97M-V's barriers are 13 kJ/mol (19%) too high on average for four methylsiloxanes with H₃O⁺ and OH⁻, but 30 (30%) too low against six etch rates of silica. In our own tests, three new searches in place of the one, with an earlier and less thorough way of following them up, moved 102 barriers by 4 kJ/mol (6%) on average, 13 of them by over 10, and by at most 26. Converging and vibrating the structures again in a triple-zeta basis on every atom moved 21 smaller cases' barriers by 1.2 kJ/mol (1.4%) on average, and by at most 4. The forces leave out the grid's response. Adding it, on a finer grid, moved 34 structures' free energies by 0.3 kJ/mol on average (0.4% of a typical barrier), and by at most 3.", "separate_reactants": {"about": "The zero of every level is the cluster alone at 1 mol/L, and the etchant together with its waters at 1 mol/L, each in the continuum.", "cluster": {"centre": "Si2", "centre's_charge": 1.98, "centre's_neighbours": [{"atoms": "Si2–O5", "group": "O(Si), which leaves", "length_ang": 1.635, "bond_order": 0.66, "charge": -1.03, "hydrogen_bonds_accepted": 0}, {"atoms": "Si2–O1", "group": "OH", "length_ang": 1.626, "bond_order": 0.77, "charge": -0.91, "hydrogen_bonds_accepted": 0, "angle_from_the_leaving_atom": 111}, {"atoms": "Si2–O3", "group": "OH", "length_ang": 1.626, "bond_order": 0.77, "charge": -0.91, "hydrogen_bonds_accepted": 0, "angle_from_the_leaving_atom": 111}, {"atoms": "Si2–O4", "group": "OH", "length_ang": 1.631, "bond_order": 0.76, "charge": -0.91, "hydrogen_bonds_accepted": 0, "angle_from_the_leaving_atom": 104}], "highest_filled_eV": -11.676, "lowest_empty_eV": 0.455}, "etchant_with_its_waters": {"molecules": "HF + 3 H₂O", "highest_filled_eV": -11.694}}, "mechanism": "associative: the centre takes a new group, and the bond breaks afterwards", "lowest_path_found": [{"point": "the reactants' complex", "molecules": "Si₂H₄O₅F₂ + HF + 3 H₂O", "free_energy_at_25_C_kJ_per_mol": {"ωB97M-V": 9.5, "PBE0-D3(BJ)": 0.9, "r²SCAN-D4": -1.2, "LC-ωPBE-D3(BJ)": 9.7, "ωB97M-V in C-PCM": 12.8}, "energy_without_thermal_terms_by_ωB97M-V_kJ_per_mol": -52.5, "centre": "Si6", "centre's_charge": 1.97, "centre's_neighbours": [{"atoms": "Si6–O5", "group": "O(Si), which leaves", "length_ang": 1.643, "bond_order": 0.66, "charge": -1.02, "hydrogen_bonds_accepted": 0}, {"atoms": "Si6–O7", "group": "OH", "length_ang": 1.628, "bond_order": 0.76, "charge": -0.91, "hydrogen_bonds_accepted": 0, "angle_from_the_leaving_atom": 104}, {"atoms": "Si6–O8", "group": "OH", "length_ang": 1.629, "bond_order": 0.77, "charge": -0.93, "hydrogen_bonds_accepted": 0, "angle_from_the_leaving_atom": 110}, {"atoms": "Si6–O9", "group": "OH", "length_ang": 1.624, "bond_order": 0.78, "charge": -0.94, "hydrogen_bonds_accepted": 0, "angle_from_the_leaving_atom": 110}]}, {"point": "saddle 1", "what": "Between the two ends of its descents, Si6–F10 forms, H18 moves from F10 to O12 and H22 moves from O12 to O11.", "unstable_mode_per_cm": "167i", "that_mode_mostly_changes": ["Si6–F10", "F10–H18"], "free_energy_at_25_C_kJ_per_mol": {"ωB97M-V": 37.0, "PBE0-D3(BJ)": 37.0, "r²SCAN-D4": 28.3, "LC-ωPBE-D3(BJ)": 39.7, "ωB97M-V in C-PCM": 45.8}, "energy_without_thermal_terms_by_ωB97M-V_kJ_per_mol": -30.1, "centre": "Si6", "centre's_charge": 1.92, "centre's_neighbours": [{"atoms": "Si6–O5", "group": "O(Si), which leaves", "length_ang": 1.675, "bond_order": 0.61, "charge": -1.03, "hydrogen_bonds_accepted": 0}, {"atoms": "Si6–O7", "group": "OH", "length_ang": 1.661, "bond_order": 0.7, "charge": -0.88, "hydrogen_bonds_accepted": 1, "angle_from_the_leaving_atom": 97}, {"atoms": "Si6–O8", "group": "OH", "length_ang": 1.646, "bond_order": 0.74, "charge": -0.91, "hydrogen_bonds_accepted": 0, "angle_from_the_leaving_atom": 98}, {"atoms": "Si6–O9", "group": "OH", "length_ang": 1.64, "bond_order": 0.75, "charge": -0.91, "hydrogen_bonds_accepted": 0, "angle_from_the_leaving_atom": 99}, {"atoms": "Si6–F10", "group": "F", "length_ang": 2.213, "bond_order": 0.21, "charge": -0.64, "hydrogen_bonds_accepted": 1, "angle_from_the_leaving_atom": 179}], "other_changing_bonds": [{"atoms": "F10–H18", "length_ang": 1.309, "bond_order": 0.27}, {"atoms": "O11–H22", "length_ang": 1.489, "bond_order": 0.21}, {"atoms": "O12–H18", "length_ang": 1.083, "bond_order": 0.55}, {"atoms": "O12–H22", "length_ang": 1.044, "bond_order": 0.62}]}, {"point": "intermediate 1", "what": "an adduct", "molecules": "Si₂H₄O₅F₃⁻ + H₃O⁺ + 2 H₂O", "free_energy_at_25_C_kJ_per_mol": {"ωB97M-V": 24.4, "PBE0-D3(BJ)": 22.7, "r²SCAN-D4": 15.1, "LC-ωPBE-D3(BJ)": 24.6, "ωB97M-V in C-PCM": 30.3}, "energy_without_thermal_terms_by_ωB97M-V_kJ_per_mol": -49.2, "centre": "Si6", "centre's_charge": 1.93, "centre's_neighbours": [{"atoms": "Si6–O5", "group": "O(Si), which leaves", "length_ang": 1.727, "bond_order": 0.53, "charge": -1.04, "hydrogen_bonds_accepted": 0}, {"atoms": "Si6–O7", "group": "OH", "length_ang": 1.672, "bond_order": 0.71, "charge": -0.92, "hydrogen_bonds_accepted": 0, "angle_from_the_leaving_atom": 91}, {"atoms": "Si6–O8", "group": "OH", "length_ang": 1.688, "bond_order": 0.66, "charge": -0.88, "hydrogen_bonds_accepted": 1, "angle_from_the_leaving_atom": 91}, {"atoms": "Si6–O9", "group": "OH", "length_ang": 1.703, "bond_order": 0.62, "charge": -0.84, "hydrogen_bonds_accepted": 1, "angle_from_the_leaving_atom": 88}, {"atoms": "Si6–F10", "group": "F", "length_ang": 1.74, "bond_order": 0.48, "charge": -0.66, "hydrogen_bonds_accepted": 0, "angle_from_the_leaving_atom": 177}]}, {"point": "saddle 2", "what": "Between the two ends of its descents, Si6–O5 breaks and H22 moves from O12 to O5.", "unstable_mode_per_cm": "70i", "that_mode_mostly_changes": ["O5–Si6"], "free_energy_at_25_C_kJ_per_mol": {"ωB97M-V": 32.7, "PBE0-D3(BJ)": 36.2, "r²SCAN-D4": 28.3, "LC-ωPBE-D3(BJ)": 38.7, "ωB97M-V in C-PCM": 33.3}, "energy_without_thermal_terms_by_ωB97M-V_kJ_per_mol": -34.0, "centre": "Si6", "centre's_charge": 1.96, "centre's_neighbours": [{"atoms": "Si6–O5", "group": "OH(Si), which leaves", "length_ang": 2.134, "bond_order": 0.24, "charge": -0.89, "hydrogen_bonds_accepted": 0}, {"atoms": "Si6–O7", "group": "OH", "length_ang": 1.642, "bond_order": 0.75, "charge": -0.91, "hydrogen_bonds_accepted": 0, "angle_from_the_leaving_atom": 85}, {"atoms": "Si6–O8", "group": "OH", "length_ang": 1.646, "bond_order": 0.72, "charge": -0.9, "hydrogen_bonds_accepted": 0, "angle_from_the_leaving_atom": 81}, {"atoms": "Si6–O9", "group": "OH", "length_ang": 1.661, "bond_order": 0.7, "charge": -0.88, "hydrogen_bonds_accepted": 1, "angle_from_the_leaving_atom": 82}, {"atoms": "Si6–F10", "group": "F", "length_ang": 1.655, "bond_order": 0.56, "charge": -0.62, "hydrogen_bonds_accepted": 0, "angle_from_the_leaving_atom": 179}], "other_changing_bonds": [{"atoms": "O5–H22", "length_ang": 1.06, "bond_order": 0.58}, {"atoms": "O12–H22", "length_ang": 1.436, "bond_order": 0.24}]}, {"point": "the products' complex", "molecules": "SiH₂O₂F₂ + SiH₃O₃F + 3 H₂O", "free_energy_at_25_C_kJ_per_mol": {"ωB97M-V": 0.8, "PBE0-D3(BJ)": -5.1, "r²SCAN-D4": -7.3, "LC-ωPBE-D3(BJ)": 5.3, "ωB97M-V in C-PCM": 2.6}, "energy_without_thermal_terms_by_ωB97M-V_kJ_per_mol": -68.4, "centre": "Si6", "centre's_charge": 2.01, "centre's_neighbours": [{"atoms": "Si6–O5", "group": "OH(Si), which leaves", "length_ang": 3.578, "bond_order": 0, "charge": -0.92, "hydrogen_bonds_accepted": 1}, {"atoms": "Si6–O7", "group": "OH", "length_ang": 1.611, "bond_order": 0.8, "charge": -0.94, "hydrogen_bonds_accepted": 0}, {"atoms": "Si6–O8", "group": "OH", "length_ang": 1.641, "bond_order": 0.72, "charge": -0.89, "hydrogen_bonds_accepted": 1}, {"atoms": "Si6–O9", "group": "OH", "length_ang": 1.62, "bond_order": 0.79, "charge": -0.93, "hydrogen_bonds_accepted": 0}, {"atoms": "Si6–F10", "group": "F", "length_ang": 1.606, "bond_order": 0.62, "charge": -0.59, "hydrogen_bonds_accepted": 0}]}], "barrier": {"at_25_C_kJ_per_mol": {"ωB97M-V": 37.0, "PBE0-D3(BJ)": 37.0, "r²SCAN-D4": 29.4, "LC-ωPBE-D3(BJ)": 39.7, "ωB97M-V in C-PCM": 45.8}, "range_over_the_methods_kJ_per_mol": 16.4, "that_range_as_percent_of_ωB97M-V's_barrier": 44, "by_ωB97M-V_it_runs": "from the separate reactants to saddle 1", "its_parts_by_ωB97M-V_kJ_per_mol": {"energy_in_a_vacuum": 10.9, "the_continuum": -41.0, "zero_point_energy": 11.0, "thermal_enthalpy": -4.0, "minus_T_times_entropy": 60.1}, "the_same_rise_by_the_structures'_B3LYP-D4_kJ_per_mol": 36.4}, "rates": [{"celsius": 25, "barrier_by_ωB97M-V_kJ_per_mol": 37.0, "log10_of_the_rate_per_second_with_1_mol_per_L_of_etchant": {"ωB97M-V": 6.3, "PBE0-D3(BJ)": 6.3, "r²SCAN-D4": 7.6, "LC-ωPBE-D3(BJ)": 5.8, "ωB97M-V in C-PCM": 4.8}, "log10_of_the_dilute_rate_constant_from_the_separate_reactants_by_ωB97M-V_L_per_mol_s": 6.3}, {"celsius": 80, "barrier_by_ωB97M-V_kJ_per_mol": 48.5, "log10_of_the_rate_per_second_with_1_mol_per_L_of_etchant": {"ωB97M-V": 5.7, "PBE0-D3(BJ)": 5.7, "r²SCAN-D4": 7.0, "LC-ωPBE-D3(BJ)": 5.3, "ωB97M-V in C-PCM": 4.4}}], "net_reaction": {"about": "That bond's reaction with the neutral reagent, between separate molecules in the continuum with no explicit water, each at 1 mol/L but for water, which is pure. Against eight measured equilibria, ωB97M-V's net reactions are 28 kJ/mol (109%) too favourable for the four in which HF replaces a borate's OH, and 6 (47%) off on average for the rest. Against the NBS tables (Wagman et al., J. Phys. Chem. Ref. Data 11, Suppl. 2, 1982), ωB97M-V in SMD hydrates a lone HF 14 kJ/mol (43%) too weakly, and a water 4 kJ/mol (16%) too strongly, which by itself makes the side with HF too high.", "smiles": "F + O[Si](O)(O)O[Si](O)(F)F >> O[Si](O)(F)F + O[Si](O)(O)F", "free_energy_at_25_C_kJ_per_mol": {"ωB97M-V": -36.7, "PBE0-D3(BJ)": -35.0, "r²SCAN-D4": -39.1, "LC-ωPBE-D3(BJ)": -33.9, "CCSD(T)": -35.3, "ωB97M-V in C-PCM": -33.4}, "energy_without_thermal_terms_by_ωB97M-V_kJ_per_mol": -22.7}, "other_saddles_or_held_points": {"about": "These are the structures' own B3LYP-D4 energies, with no thermal terms, above the reactants' complex. None is on the paths above.", "list": [{"between": ["intermediate 1", "an adduct"], "is_a_saddle": true, "energy_kJ_per_mol": 42.1, "changing_bonds_ang": ["O–H 1.13", "O–H 1.30"]}, {"between": ["the reactants' complex", "an adduct"], "is_a_saddle": true, "energy_kJ_per_mol": 55.1, "changing_bonds_ang": ["Si–F 2.16", "F–H 1.29", "O–H 1.09", "O–H 1.04", "O–H 1.51"]}, {"between": ["the products' complex", "an adduct"], "is_a_saddle": true, "energy_kJ_per_mol": 55.4, "changing_bonds_ang": ["O–Si 1.99", "O–H 1.15", "O–H 1.63", "O–H 1.28"]}]}, "starts_in_the_search": 9975, "series": ["Si(OH)₃ bound to another Si through O, in which what changes is the group that leaves", "Si(OH)₃–OSi(OH)F₂ with each etchant"], "structures_ang": {"the separate cluster": ["O -1.873 1.685 -0.777", "Si -0.954 0.345 -0.823", "O -0.607 0.201 -2.406", "O -1.655 -0.974 -0.166", "O 0.406 0.544 0.062", "Si 1.476 0.082 1.145", "O 1.828 -1.475 0.961", "F 0.938 0.383 2.619", "F 2.775 0.997 1.005", "H -2.226 1.993 0.071", "H -0.064 -0.541 -2.711", "H -2.493 -1.302 -0.526", "H 2.450 -1.937 1.546"], "the reactants' complex": ["O 0.445 2.053 0.147", "Si 0.557 1.846 -1.440", "F -0.176 3.025 -2.230", "F 2.101 1.992 -1.819", "O -0.018 0.465 -1.999", "Si -0.215 -1.158 -1.832", "O -0.268 -1.699 -3.366", "O 1.074 -1.794 -1.066", "O -1.617 -1.475 -1.076", "F 1.239 -1.471 1.635", "O 2.046 0.741 1.906", "O -1.707 1.564 1.432", "O -1.485 -1.153 1.610", "H -0.442 1.887 0.640", "H -0.429 -2.640 -3.528", "H 1.153 -1.720 -0.090", "H -1.651 -1.401 -0.088", "H 1.630 -0.479 1.762", "H 1.546 1.302 1.258", "H 2.983 0.811 1.659", "H -2.504 1.770 0.919", "H -1.711 0.581 1.543", "H -2.009 -1.693 2.222", "H -0.543 -1.352 1.802"], "saddle 1": ["O 2.914 0.422 -0.961", "Si 3.075 0.495 0.634", "F 3.898 -0.799 1.100", "F 4.050 1.703 1.031", "O 1.731 0.653 1.473", "Si 0.143 0.128 1.539", "O -0.520 1.331 0.605", "O 0.363 -1.345 0.837", "O -0.084 0.221 3.161", "F -1.967 -0.537 1.598", "O -1.206 -1.042 -2.335", "O -2.959 -1.083 -0.509", "O 0.501 1.063 -1.904", "H 2.047 0.679 -1.387", "H -1.488 1.314 0.555", "H -0.425 -1.902 0.767", "H -0.975 -0.028 3.448", "H -2.530 -0.825 0.452", "H -0.673 -1.853 -2.305", "H -0.561 -0.297 -2.238", "H -3.638 -0.423 -0.734", "H -2.224 -1.049 -1.248", "H 0.070 1.360 -1.065", "H 0.460 1.815 -2.515"], "intermediate 1": ["O 0.151 -0.563 2.738", "Si -0.206 0.869 2.082", "F -1.755 1.185 2.381", "F 0.549 1.993 2.950", "O 0.072 1.006 0.543", "Si 1.065 1.287 -0.842", "O 1.529 2.783 -0.259", "O 1.981 -0.091 -0.506", "O -0.328 1.120 -1.807", "F 1.987 1.541 -2.296", "O -1.794 -2.211 -0.025", "O -2.417 -0.033 -1.082", "O 0.802 -2.163 0.703", "H 0.422 -1.275 2.097", "H 2.130 3.257 -0.852", "H 2.673 -0.269 -1.159", "H -0.184 1.174 -2.763", "H -1.970 -2.951 -0.627", "H -2.146 -0.951 -0.632", "H -0.826 -2.260 0.196", "H -1.541 0.473 -1.379", "H -2.868 0.511 -0.412", "H 1.314 -1.478 0.192", "H 1.360 -2.953 0.758"], "saddle 2": ["O 0.341 -0.830 2.338", "Si -0.240 0.611 1.945", "F -1.801 0.691 2.304", "F 0.415 1.715 2.887", "O -0.129 1.009 0.372", "Si 1.664 1.149 -0.776", "O 1.070 2.597 -1.273", "O 2.318 1.004 0.727", "O 1.065 -0.232 -1.477", "F 3.062 1.247 -1.656", "O -2.490 -1.882 -0.437", "O -2.204 0.725 -0.981", "O 0.199 -2.279 0.121", "H 0.360 -1.503 1.598", "H 0.251 2.903 -0.858", "H 3.285 0.996 0.776", "H 1.581 -0.552 -2.233", "H -2.387 -0.249 -0.851", "H -3.000 -2.003 0.378", "H -1.564 -2.128 -0.201", "H -2.031 0.840 -1.928", "H -1.001 0.928 -0.224", "H 0.658 -3.121 -0.019", "H 0.580 -1.639 -0.530"], "the products' complex": ["O -2.036 -0.328 -1.696", "Si -1.371 -1.741 -1.338", "F -2.504 -2.843 -1.592", "F -0.205 -2.136 -2.364", "O -0.735 -1.891 0.132", "Si 2.395 -0.162 0.249", "O 2.039 0.931 1.376", "O 1.837 0.385 -1.194", "O 1.939 -1.690 0.538", "F 3.999 -0.230 0.216", "O -0.535 1.806 -1.264", "O -0.472 1.847 1.456", "O -1.639 -0.527 2.107", "H -1.518 0.518 -1.561", "H 1.117 1.301 1.458", "H 0.377 1.444 -1.353", "H 0.977 -1.890 0.428", "H 1.845 -0.211 -1.961", "H -0.594 2.561 -1.869", "H -1.259 0.375 1.958", "H -0.620 2.002 0.491", "H -0.660 2.686 1.905", "H -1.117 -1.377 0.930", "H -1.263 -0.831 2.948"]}, "run_times": ["search by a learned potential (OrbMol-v2) plus a model of solvation (24 atoms): 614 s on 32 vCPUs (Intel Xeon).", "convergence of saddles, with the descents to their ends, by B3LYP-D4 in C-PCM water, in PySCF, 8 runs (24 atoms): 493 to 1,957 s each on 8 vCPUs (AMD EPYC, Intel Xeon).", "relaxation of the lowest candidates by B3LYP-D4 in C-PCM water, in PySCF, 3 runs (24 atoms): 263 to 483 s each on 8 vCPUs (AMD EPYC, Intel Xeon).", "vibrations by B3LYP-D4 in C-PCM water, in PySCF, 6 runs (13 to 24 atoms): 144 to 928 s each on 16 vCPUs (AMD EPYC, Intel Xeon).", "def2-TZVPD single points in PySCF, in four functionals in SMD water, and in ωB97M-V also in C-PCM and a vacuum, 13 runs (2 to 24 atoms): 11 to 1,372 s each on 4 vCPUs (AMD EPYC, Intel Xeon).", "search by a learned potential (OrbMol-v2) plus a model of solvation, 2 runs (11 to 13 atoms): 153 to 238 s each on 16 vCPUs (AMD EPYC).", "relaxation of the lowest candidates by B3LYP-D4 in C-PCM water, in PySCF, 5 runs (2 to 13 atoms): 12 to 459 s each on 4 vCPUs (AMD EPYC).", "vibrations by B3LYP-D4 in C-PCM water, in PySCF, 4 runs (2 to 11 atoms): 7 to 113 s each on 4 vCPUs (AMD EPYC).", "search by a learned potential (OrbMol-v2) plus a model of solvation, 3 runs (2 to 8 atoms): 11 to 142 s each on 4 vCPUs (AMD EPYC)."]}